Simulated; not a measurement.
{"formula": "La3Ag2Zn3", "space_group": "Cmcm", "property": "relaxed structure and formation energy", "method": {"name": "r²SCAN", "program": "dft", "known_error": "On alloys and other crystals with few anions or none in our tests, it missed measured formation enthalpies by 0.05 eV per atom and volumes by 1.5% on average. Its competing phases and elements may have used any of our builds. Put on one zero, their energies agreed within 0.13 meV per atom in nine of ten, but about one magnetic run in fifty ended in another state."}, "notes": ["A learned potential took the relaxation's first steps, and DFT finished it. No distortion of lower symmetry was looked for, except any that an order of spins or orbitals brings, so the crystal may be unstable against one.", "The hull is built from a list of measured and predicted phases of these elements, in the same method. Most of those were relaxed by a learned potential and then loosely by DFT, which in a few left the potential's cell as it was.", "In our tests the cohesive energies of 22 transition metals missed by 0.4 eV per atom on average, and a compound carries its elements' errors in proportion.", "The states at the Fermi level are averaged over about 0.1 eV.", "A label such as La1 counts that element's sites, in the structure's order.", "The formation energy is relative to double hcp La, fcc Ag and hcp Zn.", "Our list of phases has no other structure of this formula, so none was compared."], "values": {"formation_energy_eV_per_atom": -0.325, "energy_above_hull_meV_per_atom": 25, "cohesive_energy_eV_per_atom": 3.07, "band_gap_eV": 0.0, "states_at_fermi_level_per_eV_per_atom": 0.97, "unenhanced_sommerfeld_coefficient_mJ_per_K2_per_mol_of_atoms": 2.29, "density_g_per_cm3": 7.03, "volume_Å3_per_atom": 24.47, "magnetic_order": "none", "dimensions_of_bonding": 3, "is_polar": false, "nearest_neighbours_Å": {"Zn–Zn": 2.58, "Ag–Zn": 2.71, "La–Zn": 3.1, "La–Ag": 3.18}, "neighbours": {"La1": "5 Zn (1 at 3.10, 2 at 3.25 and 2 at 3.26 Å), 4 Ag at 3.42 Å and 6 La (2 at 3.76 and 4 at 4.04 Å)", "La2": "4 Ag (1 at 3.18, 2 at 3.20 and 1 at 3.31 Å), 7 Zn at 3.25 to 3.39 Å and 4 La (1 at 3.76, 1 at 3.88 and 2 at 4.04 Å)", "Ag": "4 Zn (2 at 2.71, 1 at 2.72 and 1 at 3.04 Å) and 6 La at 3.18 to 3.42 Å", "Zn1": "2 Ag at 2.72 Å (118° apart) and 7 La (1 at 3.10, 2 at 3.25 and 4 at 3.37 Å)", "Zn2": "1 Zn at 2.58 Å, 3 Ag (2 at 2.71 and 1 at 3.04 Å) and 6 La (2 at 3.25, 2 at 3.26 and 2 at 3.39 Å)"}, "lowest_mixture_of_other_formulas": [{"formula": "LaZn2", "space_group": "Imma", "share_of_atoms": 0.375, "formation_energy_eV_per_atom": -0.4, "structure_is_from": "the Materials Project"}, {"formula": "LaAgZn", "space_group": "Imm2", "share_of_atoms": 0.375, "formation_energy_eV_per_atom": -0.352, "structure_is_by_analogy": true}, {"formula": "LaAg", "space_group": "Pnma", "share_of_atoms": 0.25, "formation_energy_eV_per_atom": -0.268, "structure_is_by_analogy": true}], "energy_above_that_mixture_meV_per_atom": 25}, "structure": {"cell": {"a": 4.73, "b": 10.671, "c": 15.517}, "sites": [["La", "4c", 0, 0.1175, 0.25], ["La", "8f", 0, 0.3975, 0.1032], ["Ag", "8f", 0, 0.3043, 0.6], ["Zn", "4c", 0, 0.8267, 0.25], ["Zn", "8f", 0, 0.1059, 0.0404]], "relaxed_in": "r²SCAN", "before_relaxation": {"source": "a calculated one from the Alexandria database", "space_group": "Cmcm", "cell": {"a": 4.757, "b": 10.829, "c": 15.367}, "sites": [["La", "4c", 0, 0.127, 0.25], ["La", "8f", 0, 0.4013, 0.1039], ["Ag", "8f", 0, 0.3008, 0.5997], ["Zn", "4c", 0, 0.8373, 0.25], ["Zn", "8f", 0, 0.1072, 0.0402]]}}, "notes_on_the_results": {"notes": ["No lower state came from starting with parallel or opposed spins."]}, "run_times": {"relaxation_and_ground_state": ["The learned potential PET-MAD, first guess at the structure, which DFT may not use (16 atoms): 12 s on 4 vCPUs (AMD EPYC).", "r²SCAN single point, 2 runs (16 atoms): 24 s (96 k-points, light settings) and 80 s (30 k-points, spin-polarised) on 4 vCPUs (AMD EPYC).", "r²SCAN single point, 9 runs: from 19 s (16 atoms, 96 k-points, spin-polarised, light settings) to 99 s (32 atoms, 48 k-points, spin-polarised, light settings) on 16 vCPUs (AMD EPYC), summing to 5.6 min.", "r²SCAN relaxation (16 atoms, 120 k-points, 9 steps): 29 s on 16 vCPUs (AMD EPYC).", "r²SCAN single point with band energies (16 atoms, 120 k-points, bands at 150 k-points): 41 s on 16 vCPUs (AMD EPYC).", "Together these used 1.9 vCPU-hours."]}}